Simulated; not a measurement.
{"property": "binding of a point defect to a dislocation", "host": "SiC", "host_structure": "4H", "dislocation": "basal 90° Shockley partial", "burgers_vector": "1/3⟨1-100⟩, 1.78 Å long", "line": "⟨11-20⟩", "glide_plane": "(0001)", "core": "Si core", "form": "glide set, with the single-period reconstruction, which in r²SCAN lies 0.08 eV/Å above the lowest form found", "defect": "In in place of Si", "series": ["Substitutes for Si, and its vacancy, at the basal 90° Shockley partial (Si core; single period) in 4H-SiC, by defect", "In in place of Si at the dislocations of 4H-SiC, by dislocation"], "definition": "The defect's energy in the perfect crystal less that at its best place found at the core, each over the same cell without it, so that a positive value means attraction. The defect is defined by the atoms added and removed, and may take any shape. The main value has the Fermi level at the middle of each method's own gap, and on each side the charge that HSE06 makes stable there, among those found. The cores' own bands keep their filling.", "cell": "A periodic cell of 896 atoms, 12.3 Å long along the line, has two straight dislocations of opposite sign, joined by a ribbon of single Shockley stacking fault. Each lies 19 Å from the nearest other, and the cell was strained to cancel its mean stress, except along the line. The two cores are chemically unlike. One dislocation takes the defect.", "method": "Plane-wave PAW DFT in our DFT code, at 0 K, with no vibrations or spin–orbit coupling. Every run has a cutoff of 330 eV (the middle of its fade, and below the program's default for many elements) and Gaussian smearing of 0.01 eV. r²SCAN relaxed the structures, at its own lattice. The values in HSE06 and a dielectric-dependent r²SCAN hybrid (15.1% exact exchange, which is 1/ε∞ in r²SCAN) are single points on those. Each supercell's energy follows our DFT code's search for lower electronic states, magnetic ones included. The reference is a perfect supercell of 896 atoms with the same length along the line. Forces are under 0.02 eV/Å, at the k-point (¼, ¼, ¼). Charged cells have Kumagai and Oba's correction, with r²SCAN's static permittivity (a mean of 10.0), and the two cells are aligned by the potential at the atoms farthest from the cores. A charge counts only where our own test finds its carriers bound to the defect, and not spread through the cell or along a core. A carrier that only a hybrid's own relaxation would trap is missed.", "search": "At the core the learned potential PET-MAD made 57 relaxations, from unlike sites and from random leaps. At each charge of the main search another learned potential relaxed 37 starts. DFT relaxed 27 structures: the lowest of those and some sites picked for their strain or bonding, and at other charges its own lowest and some with a bond opened. The perfect crystal was searched likewise, with 12 in DFT.", "known_errors": "This kind of calculation missed its small check against measurements. In Si, r²SCAN binds neutral O 44% and neutral B 90% more strongly than measured, and neutral Au 53% more weakly, though measurements average over sites. A weaker check of sites, mostly against images of nitride alloys, passed with 9 of 10: in eight cases in GaN, AlN and diamond (four from one experiment) r²SCAN puts the solute on the observed side of the core, as its size alone would, and in GaN it picks the dislocation that gathers more Al, but not the one that gathers more Mg. Binding energies in other hosts, and the charge levels, are unchecked. In 15 repeats, a cell with 1.8 times the atoms changed r²SCAN's binding by 0.025 eV (3%) on average, and by up to 0.08 eV (20%) for a charged dopant in GaAs. In 5, a longer line changed it by 0.016 eV (1%) on average. In 29 random cases, two searches from different seeds, one twice as wide and neither with exchanges of atoms, gave main values within 0.05 eV in 25. For a vacancy and an interstitial in SiC they differed by 0.6 and 0.7 eV (19 and 66%). In 6 cases the energy at some charge differed by over 0.1 eV, so the other charges and the levels are less sure. On 67 bindings in 14 semiconductors, r²SCAN in VASP differed by 0.024 eV (2%) on average, and at most by 0.18 eV (43%), for Cu in InP. That leaves out five in which VASP ended in another spin state, and those in which it gave no value. In 58 tests of r²SCAN, PBEsol and RPBE on small cells, these settings gave forces within 0.5% of those at 600 eV with the default cores.", "doubts": ["Some of these results are doubtful; see the notes after them."], "charge": {"at_the_core": -1, "in_the_perfect_crystal": -1}, "binding_energy_eV": {"r²SCAN": 1.04, "HSE06": 1.03, "dielectric-dependent r²SCAN hybrid": 1.07}, "agreement": "All find attraction. They span 0.04 eV, or 4% of their mean size.", "by_charge": {"+3": {"r²SCAN at the core": "3 C at 2.08–2.12 Å, 0.0 μB, but not stable while the clean core is neutral, so the core itself may hold these carriers", "r²SCAN in the perfect crystal": "leaves holes in a band"}, "+2": {"r²SCAN at the core": "3 C at 2.09–2.11 Å, 1.0 μB, but not stable while the clean core is neutral, so the core itself may hold these carriers", "r²SCAN in the perfect crystal": "leaves holes in a band"}, "+1": {"r²SCAN at the core": "3 C at 2.08–2.11 Å, 0.0 μB", "r²SCAN in the perfect crystal": "leaves holes in a band"}, "0": {"r²SCAN at the core": "4 C at 2.16–2.20 Å, 1.0 μB", "r²SCAN in the perfect crystal": "4 C at 2.11–2.16 Å, 1.0 μB", "binding_eV": {"r²SCAN": 1.56, "HSE06": 1.68}}, "−1": {"r²SCAN at the core": "4 C at 2.16–2.20 Å, 0.0 μB", "r²SCAN in the perfect crystal": "4 C at 2.12–2.13 Å, 0.0 μB", "binding_eV": {"r²SCAN": 1.04, "HSE06": 1.03}}}, "charge_levels": {"about": "Transitions between the charges that count, in eV above the perfect crystal's valence edge, so with no shallow, hydrogen-like ones. HSE06 has only the charges that r²SCAN makes stable, or nearly so, in or near its gap, at the core or in the crystal. The core's are given only within the window in which the clean core stays neutral, as judged by the clean array's bands and by opening a bond to trap two carriers.", "r²SCAN": {"crystal's_gap": 2.61, "in_the_perfect_crystal": {"0/−1": 0.22}, "window": [0.51, 2.07], "at_the_core": {"+1/−1": 0.83}, "binding_eV_with_the_Fermi_level_at_the_window's_ends": [1.69, 1.04]}, "HSE06": {"crystal's_gap": 3.14, "in_the_perfect_crystal": {"0/−1": 0.37}, "window": [0.76, 2.61], "at_the_core": {"+1/−1": 1.18}, "binding_eV_with_the_Fermi_level_at_the_window's_ends": [1.87, 1.03]}}, "by_place": {"about": "r²SCAN's binding at each unlike place that it relaxed, with the charge −1 there and in the perfect crystal. The crystal has hexagonal and cubic sites, and the reference is the lower, so a place of the other sort includes their difference.", "columns": ["x from the core's middle (Å)", "y", "the clean site's volume (% over the crystal's)", "nearest atoms", "binding (eV)"], "rows": [[-1.4, -1.9, 6.2, "4 C at 2.16–2.20 Å", 1.04], [1.4, -1.8, 6.4, "4 C at 2.16–2.19 Å", 1.0], [1.0, 0.7, 10.5, "3 C + 1 Si at 2.13–2.51 Å", 0.28], [-1.1, 0.7, 13.2, "3 C + 1 Si at 2.12–2.48 Å", 0.22], [-3.5, 0.6, -1.1, "4 C at 2.14–2.58 Å", 0.1], [-6.7, 10.6, 0.3, "4 C at 2.12 Å", -0.15, "between the dislocations"], [-2.2, 3.2, -5.6, "4 C at 2.09–2.11 Å", -0.75]]}, "structures_in_r²SCAN": {"about": "Of the main states. Atoms are given in Å from the guest, with z along the line, and at the core y normal to (0001). The crystal's nearest neighbours are 1.89 Å apart. A Löwdin charge depends on its basis, and suits only a comparison of the two places.", "clean_core": {"period_ang": 3.08, "in_6.16_ang_of_line": {"rings_of_3_4_5_or_7_atoms": {"5": 2, "7": 6}, "atoms_without_their_four_usual_neighbours": {"Si bonded to 3 C and 1 Si": 4}}, "shortest_and_longest_bonds_ang": {"Si–C": [1.84, 2.02], "Si–Si": [2.39, 2.39]}, "least_and_greatest_bond_angle_deg": [95, 134]}, "at_the_core": {"ang_from_the_core's_middle": 2.4, "side": "away from the extra half-plane (stretched)", "clean_site's_Voronoi_volume_percent_over_the_crystal's": 6.2, "clean_site's_neighbours": {"C": 4}, "electron's_potential_energy_at_the_clean_site_over_the_far_atoms'_eV": -0.28, "nearest_atoms": "4 C at 2.16–2.20 Å", "ang_off_its_site": 0.12, "host_atoms_that_moved_over_0.3_bonds": 0, "Lowdin_charge_e": 0.68, "moment_added_to_the_cell_muB": 0.0, "charge_correction_eV": 0.07, "atoms": ["In 0.00 0.00 0.00", "C -0.56 2.08 0.21", "C -1.10 -0.75 -1.71", "C -1.12 -0.73 1.71", "C 2.11 -0.63 -0.15", "Si 0.26 2.65 -1.31", "Si -0.15 -0.01 -3.09", "Si -0.15 -0.01 3.10", "Si -0.92 -2.57 1.52", "Si 1.89 -2.52 -0.10", "C 0.05 -3.16 -0.05", "Si -0.92 -2.58 -1.60", "Si 0.25 2.68 1.77", "Si 2.94 0.00 1.37", "Si -2.87 -0.10 -1.55", "Si -2.88 -0.09 1.57"]}, "in_the_perfect_crystal": {"nearest_atoms": "4 C at 2.12–2.13 Å", "ang_off_its_site": 0.01, "host_atoms_that_moved_over_0.3_bonds": 0, "Lowdin_charge_e": 0.66, "moment_added_to_the_cell_muB": 0.0, "charge_correction_eV": 0.07, "atoms": ["In 0.00 0.00 0.00", "C -1.01 -0.72 1.73", "C -1.01 -0.72 -1.73", "C 2.00 -0.72 0.00", "C 0.00 2.13 0.00", "Si -0.03 -0.02 -3.10", "Si -0.03 -0.02 3.10", "Si 2.71 -0.02 -1.54", "Si 2.71 -0.02 1.54", "Si 1.78 2.56 0.00", "Si -2.69 -0.02 -1.57", "Si -2.69 -0.02 1.57", "Si -0.89 2.56 1.54", "Si -0.89 2.56 -1.54", "Si 1.81 -2.54 0.00", "Si -0.91 -2.54 -1.57", "Si -0.91 -2.54 1.57"]}}, "notes_on_the_results": {"doubts": ["With the guest replaced by Si again, the dislocation relaxed up to 0.33 eV below the clean cell in r²SCAN. In every method such a fall is taken off the binding of each state whose core has changed in that way, which the main one's hasn't. A state that is only about halfway there is unsure by the whole fall, and a level includes any difference between its two charges' falls."]}, "run_times": ["r²SCAN relaxation of the host alone in the dipole's cell, with a search for lower electronic states, in our DFT code (896 atoms): 529 s on 32 vCPUs (AMD EPYC).", "a search of a defect's sites and shapes, with the learned potential PET-MAD, 2 runs (896 atoms): 136 to 346 s each on 16 vCPUs (AMD EPYC).", "r²SCAN relaxation of the defect in the dipole's cell, with a search for lower electronic states, in our DFT code, 27 runs (896 atoms): 31 to 109 s each on one H100.", "relaxations with a learned potential, and not DFT, 10 runs (896 atoms): 6 to 13 s each on one shared H100.", "r²SCAN relaxation of the host after the guest has left, in the dipole's cell, with a search for lower electronic states, in our DFT code, 7 runs (896 atoms): 34 to 43 s each on one H100.", "HSE06 single point of the defect in the dipole's cell, with a search for lower electronic states, in our DFT code, 5 runs (896 atoms): 60 to 67 s each on one H100.", "HSE06 single point of the host alone in the dipole's cell, with a search for lower electronic states, in our DFT code (896 atoms): 61 s on one H200.", "HSE06 single point of the host after the guest has left, in the dipole's cell, with a search for lower electronic states, in our DFT code (896 atoms): 61 s on one H100.", "r²SCAN relaxation of carriers that the clean core traps, in the dipole's cell, with a search for lower electronic states, in our DFT code, 2 runs (896 atoms): 951 to 1,239 s each on 32 vCPUs (AMD EPYC).", "HSE06 single point of carriers that the clean core traps, in the dipole's cell, with a search for lower electronic states, in our DFT code (896 atoms): 58 s on one H100.", "dielectric-dependent r²SCAN hybrid single point of the defect in the dipole's cell, with a search for lower electronic states, in our DFT code (896 atoms): 86 s on one H100.", "dielectric-dependent r²SCAN hybrid single point of the host alone in the dipole's cell, with a search for lower electronic states, in our DFT code (896 atoms): 83 s on one H100.", "r²SCAN relaxation of the host alone in the perfect supercell, with a search for lower electronic states, in our DFT code (896 atoms): 455 s on 32 vCPUs (AMD EPYC).", "r²SCAN relaxation of the defect in the perfect supercell, with a search for lower electronic states, in our DFT code, 11 runs (896 atoms): 35 to 163 s each on one H100.", "r²SCAN relaxation of the defect in the perfect supercell, with a search for lower electronic states, in our DFT code (896 atoms): 3,800 s on 32 vCPUs (AMD EPYC 9755).", "HSE06 single point of the defect in the perfect supercell, with a search for lower electronic states, in our DFT code, 2 runs (896 atoms): 63 to 84 s each on one H100.", "HSE06 single point of the host alone in the perfect supercell, with a search for lower electronic states, in our DFT code (896 atoms): 61 s on one H200.", "dielectric-dependent r²SCAN hybrid single point of the defect in the perfect supercell, with a search for lower electronic states, in our DFT code (896 atoms): 88 s on one H100.", "dielectric-dependent r²SCAN hybrid single point of the host alone in the perfect supercell, with a search for lower electronic states, in our DFT code (896 atoms): 88 s on one H100."]}